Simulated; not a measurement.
{"formula": "Ba7In2Se6F8", "space_group": "C2/m", "property": "surface energy and band edges", "of": {"face": "(0 0 1)", "termination": "half a plane of Se, with In at 1.29 Å beneath it as cut"}, "method": {"name": "r²SCAN on a slab", "program": "dft"}, "notes": ["The cut leaves half of one plane on each side, and a face that ends in a whole plane can have very different values.", "The cut breaks 18.8 Ba–Se (3.43 to 3.67 Å) bonds per nm², for the two new faces together.", "The slab is bare and stoichiometric. A learned potential (PET-OMat) chose its cut and starting positions, from which r²SCAN relaxed it, with its middle held.", "The remaining notes are on the crystal's structure and ground state.", "The gap in r²SCAN is typically 20 to 30% too narrow, by our tests."], "caution": "Some of these results are doubtful; see the notes after them.", "structure": {"cell": {"a": 24.162, "b": 4.412, "c": 10.941, "beta": 106.85}, "sites": [["Ba", "2a", 0, 0, 0], ["Ba", "4i", 0.1721, 0, 0.24], ["Ba", "4i", 0.3654, 0, 0.0988], ["Ba", "4i", 0.4578, 0, 0.6457], ["In", "4i", 0.1716, 0, 0.624], ["Se", "4i", 0.0674, 0, 0.6336], ["Se", "4i", 0.2383, 0, 0.8496], ["Se", "4i", 0.3113, 0, 0.4994], ["F", "4i", 0.064, 0, 0.2604], ["F", "4i", 0.113, 0, 0.9968], ["F", "4i", 0.3835, 0, 0.836], ["F", "4i", 0.4766, 0, 0.1203]], "relaxed_in": "r²SCAN", "starting_structure": "a measured one from the Crystallography Open Database", "slab": {"atoms": 46, "thickness_A": 20.9, "surface_cell": {"a": 4.41, "b": 12.28, "gamma": 79.7}}}, "values": {"surface_energy_J_per_m2": null, "ionisation_energy_eV": null, "electron_affinity_eV": null}, "ground_state": {"method": "r²SCAN", "program": "dft", "energy_above_hull_meV_per_atom": 0, "magnetic_order": "none"}, "notes_on_the_results": {"notes": ["More than 3.5 Å below the face, neighbouring atoms move 0.6 Å against each other as the slab relaxes, so it may no longer be a piece of this crystal. So its figures are unreliable, and none is given as a value."], "on_the_method": {"known_error": "None applies, since it gives no value."}}, "run_times": {"this_property": ["The learned potential PET-OMat, first guess at the structure, which DFT may not use (23 atoms): 8 s on 4 vCPUs (AMD EPYC).", "The learned potential PET-OMat, screening and relaxations of candidate slabs, 4 runs: from 1.9 min (at most 128 atoms, 1 face) to 6.7 min (at most 128 atoms, 15 faces) on 16 vCPUs, summing to 15 min.", "r²SCAN relaxation in a fixed cell, 8 runs (cell with vacuum): from 24 s (23 atoms, 8 k-points, 7 steps) to 2.4 min (184 atoms, 2 k-points, 6 steps) on 16 vCPUs (AMD EPYC), summing to 7.9 min.", "r²SCAN single point, 6 runs (23 atoms): from 25 s (30 k-points) to 33 s (8 k-points, cell with vacuum) on 4 vCPUs (AMD EPYC), summing to 2.9 min.", "r²SCAN single point, 10 runs: from 14 s (46 atoms, 2 k-points, cell with vacuum) to 2.0 min (184 atoms, 2 k-points, cell with vacuum) on 16 vCPUs (AMD EPYC), summing to 6.6 min.", "r²SCAN single point with band energies, 4 runs (cell with vacuum): from 42 s (46 atoms, 21 k-points, bands at 21 k-points) to 5.4 min (184 atoms, 2 k-points, bands at 10 k-points) on 16 vCPUs (AMD EPYC), summing to 9.8 min.", "r²SCAN single point with band energies, 2 runs (23 atoms, bands at 1 k-point): 12 s (15 k-points) and 17 s (25 k-points) on 4 vCPUs (AMD EPYC).", "HSE06 single point with band energies (23 atoms, 25 k-points, bands at 1 k-point): 41 s on 32 vCPUs (AMD EPYC).", "HSE06 single point, 3 runs (cell with vacuum): from 61 s (46 atoms, 2 k-points) to 6.0 min (115 atoms, 2 k-points) on 16 vCPUs (AMD EPYC), summing to 8.2 min.", "Together these used 13 vCPU-hours.", "These runs were for 4 cuts of its faces together."]}}